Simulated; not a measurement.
{"formula": "CuHf2F11", "space_group": "C2/c", "property": "refractive index and optical absorption", "method": {"name": "r²SCAN by independent particles, moved to HSE06's gap, without excitons, local fields, phonons or spin–orbit coupling", "program": "dft", "known_error": "We have no test on magnets, and in our tests on 54 other crystals with direct gaps over 1.2 eV, it missed the refractive index measured below the gap by 3% on average."}, "notes": ["The onsets share the error of HSE06's gap. In our tests on 44 magnetic insulators of 3d metals, HSE06 missed the measured gap, mostly an edge of absorption, by 0.7 eV on average, and was usually too wide.", "The remaining notes are on the crystal's structure and ground state.", "r²SCAN can choose the wrong magnetic order, or give one to a crystal that really has none."], "caution": "Some of these results are doubtful; see the notes after them.", "structure": {"cell": {"a": 12.851, "b": 8.015, "c": 9.445, "beta": 131.72}, "sites": [["Cu", "4e", 0, 0.1536, 0.25], ["Hf", "8f", 0.2378, 0.347, 0.1918], ["F", "4c", 0.25, 0.25, 0], ["F", "8f", 0.0541, 0.3821, 0.959], ["F", "8f", 0.0998, 0.1513, 0.5106], ["F", "8f", 0.1116, 0.0228, 0.7816], ["F", "8f", 0.1286, 0.307, 0.287], ["F", "8f", 0.2296, 0.4046, 0.7542]], "relaxed_in": "r²SCAN", "starting_structure": "a calculated one from the Alexandria database"}, "values": {"refractive_index_at_long_wavelengths": 1.64, "electronic_permittivity": 2.67, "refractive_index_at_589_nm": 1.68, "refractive_index_at_589_nm_by_polarisation": {"along b": 1.63, "at 22° from c": 1.66, "at 63° from a": 1.75}, "birefringence_at_long_wavelengths": 0.098, "birefringence_at_589_nm": 0.119, "abbe_number": 15, "onset_of_direct_absorption_at_1_per_μm_eV": 3.11, "onset_above_band_gap_eV": 0.26, "onset_of_direct_absorption_at_10_per_μm_eV": 3.88, "direct_absorption_at_589_nm_per_μm": 0, "efficiency_of_an_ideal_solar_cell_0.5_μm_thick_by_direct_absorption_percent": 3.8}, "ground_state": {"method": "r²SCAN", "program": "dft", "energy_above_hull_meV_per_atom": 75, "magnetic_order": "ferromagnetic", "kind_of_order_is_decided_in_this_method": false}, "notes_on_the_results": {"notes": ["Every transition is moved up by 1.57 eV, which makes the least direct gap 2.85 eV, as in HSE06. That is also its band gap.", "The transition across r²SCAN's least direct gap, at Γ, is forbidden or nearly so: its Kane energy 2|p|²/m is under 0.01 eV. No transition at that point up to 3.0 eV higher has a mean Kane energy of 1 eV.", "Some polarisation reaches 1 per μm at 3.10 eV, and at 3.55 eV all of them do, a spread of 0.45 eV. The first polarisation lies at 56° from c and the last at 13° from c, 42° apart. In between, the strongest absorption falls back to 2.0 per μm, at 3.38 eV.", "Up to 10 eV, the mean ε₂, smoothed by 0.1 eV, has peaks of 1.9 at 4.5 eV and 1.1 at 6.5 eV.", "Sunlight (AM1.5G) offers 2.7 mA/cm² above the band gap of 2.85 eV, of which a film 500 nm thick on a mirror, with no reflection at its front, absorbs 1.6. With only the radiative loss of a perfect absorber with that gap, a film's efficiency would be 3.8%. That is as uncertain as the absorption near the edge.", "The shift exceeds the gap that it corrects, so the strength of the absorption near the edge is uncertain. Where that absorption is strong, the index is uncertain too, even at long wavelengths. In a magnet one shift for all transitions is crude, and those within an ion's own shell, which colour many such crystals, are missing.", "The remaining notes are on the crystal's structure and ground state.", "The magnetic order is undecided, since the lowest states are too close to rank with confidence.", "The gap depends on the order: in r²SCAN and on the same k-points, another state, with opposed spins and no net moment, has a gap that is 0.13 eV wider.", "Without a U, the gap in r²SCAN of a compound with moments on an open d shell can be several times too narrow."]}, "run_times": {"this_property": ["HSE06 single point with band energies (28 atoms, 3×3×3 k-mesh, bands at 5 k-points, spin-polarised): 80 s on 16 vCPUs (AMD EPYC).", "r²SCAN single point with independent-particle optics (28 atoms, 108 k-points, 250 bands, k·p interpolation between the k-points, spin-polarised): 1.8 min on 16 vCPUs (AMD EPYC).", "r²SCAN single point with independent-particle optics (28 atoms, 108 k-points, 1 k-point for the optics, 56 empty bands, spin-polarised): 75 s on 16 vCPUs (AMD EPYC).", "Together these used 71 vCPU-minutes."]}}